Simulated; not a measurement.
{"material": "P-6m2 TaN(10-10) on P6₃/mmc AuSn(10-10)", "family": "joints between two conductors", "design": {"substrate": "AuSn", "film": "TaN P-6m2", "fit": 1}, "method": "One abrupt interface between two stoichiometric slabs in vacuum, at 0 K, with the film strained to the substrate. Indices are on the axes of each space group's standard setting. Each crystal was relaxed beforehand in r²SCAN+rVV10 in VASP. The learned potential PET-MAD ranked its faces and endings, and with D3 chose the arrangement, and but for magnetic metals and some other magnets set the film's thinning and inner displacements and each slab's far face, which DFT holds as they are. r²SCAN+rVV10 in our DFT code (PAW, 480 eV, dipole correction) relaxed up to 6 Å on each side of the interface, and the same atoms of each slab alone, for up to three pairs of endings. The values are those of the pair with the highest work of separation less the cost of its two cuts, which is the potential's less what the bare slabs gain in DFT.", "check_against_measurements": {"summary": "The works were compared with published values for 30 pairs. The 6 pairs of solid elements, whose values rest on estimated surface energies, were 0.27 J/m² off (root mean square), but the 24 of a metal on a carbide, nitride or boride, mostly measured as liquid drops and then raised by 28% (the median by which the solid metals' calculated surface energies exceed their liquids' measured surface tensions), were 1.3 J/m² too high on average, and their differences hardly beat predicting none (1.15 against 1.26 J/m²). The work functions of 41 faces, nearly all of elements, were 0.31 eV off, and 0.11 eV too low on average. Works between other compounds, and the distance, are unchecked. About a fifth of the library was added after this comparison: most of its magnets, ordered alloys and semimetals, every crystal of over 24 atoms, and those with Pr, Nd or a noble gas.", "properties": {"work of separation": {"bar": "missed, with an error in a change of 1.18 J/m², against a bar of 0.45 and 1.44 for predicting no change", "least_change_taken_as_resolved": "1.45 J/m²"}, "contact potential": {"bar": "missed, with an error in a change of 0.41 eV, against a bar of 0.30 and 0.82 for predicting no change", "least_change_taken_as_resolved": "0.45 eV"}}}, "warnings": ["Nothing tests how far the two crystals would react in time, or whether this interface could be grown. Other faces, endings or oxygen contents can give very different values."], "substrate": {"formula": "AuSn", "space_group": "P6_3/mmc", "lattice_lengths_A": [4.334, 4.334, 5.586], "face": "(10-10)", "cells_in_the_ending": 1, "outer_planes_before_relaxing": "Sn, Au₂ at 1.3 Å, Sn at 2.5 Å", "on_the_relaxed_bare_face": "each element's outermost atom lies at a depth of 0.0 Å for Sn and 1.2 Å for Au", "bare_work_function_eV": 4.37}, "film": {"formula": "TaN", "space_group": "P-6m2", "lattice_lengths_A": [2.931, 2.931, 2.881], "face": "(10-10)", "cells_in_the_ending": 1, "outer_planes_before_relaxing": "N, Ta at 0.8 Å, N at 2.5 Å", "on_the_relaxed_bare_face": "each element's outermost atom lies at a depth of 0.0 Å for N and 0.6 Å for Ta", "note": "The lattice lengths are the unstrained crystal's, and the bare levels the strained film's.", "bare_work_function_eV": 5.55}, "fit": "6 cells of TaN(10-10) on 2 of AuSn(10-10), with [0001] along [0001], in 48.4 Å² and 92 atoms; the film is strained by −1.4% and −3.1% in the plane and +1.0% along its normal", "values": {"work_of_separation_J_per_m2": 0.88, "shortest_distance_across_A": 2.26, "contact_potential_eV": 1.18}, "standard_errors": {}, "definitions": {"work_of_separation_J_per_m2": "The energy to part the interface into two relaxed slabs, with the film still strained.", "shortest_distance_across_A": "The shortest distance between an atom of the substrate and one of the film.", "contact_potential_eV": "The film's work function less the substrate's, on the bare faces that join."}, "search": ["the learned potential PET-MAD, with D3's dispersion, relaxed 32 placings, and has a work of separation of 0.90 J/m² for this one", "AuSn ends, before relaxing and in one cell of its face, in Sn, Au₂ at 1.3 Å, Sn at 2.5 Å", "TaN ends, before relaxing and in one cell of its face, in N, Ta at 0.8 Å, N at 2.5 Å"], "other_endings": [], "bonding": "shortest distance across 2.26 Å (N–Sn, the film's atom first); contacts within 1.17 times their covalent radii and 0.7 Å of both atoms' shortest: N–Sn 4.1 per nm² at 2.26 Å", "structure": {"cell_A": [[0.0, 5.586, 0.0], [-8.669, 0.0, 0.0], [0.0, 0.0, 40.32]], "symbols": "Sn Au Au Sn Sn Au Au Sn Sn Au Au Sn Sn Au Au Sn Sn Au Au Sn Sn Au Au Sn Sn Au Au Sn Sn Au Au Sn Ta N Ta N Ta N Ta N Ta N Ta N Ta N Ta N Ta N Ta N Ta N Ta N Ta N Ta N Ta N Ta N Ta N Ta N Ta N Ta N Ta N Ta N Ta N Ta N Ta N Ta N Ta N Ta N Ta N Ta N", "substrate_atoms": 32, "positions_from_the_learned_potential_A": [[-4.31, 1.4, 6.96], [-2.15, 5.58, 8.11], [-2.15, 2.8, 8.1], [-8.65, 4.19, 9.21], [-2.17, 1.4, 10.6], [-4.33, 0.0, 11.76], [-4.33, 2.79, 11.76], [-2.17, 4.19, 13.01], [-4.33, 1.4, 14.26], [-2.15, 0.0, 15.49], [-2.15, 2.79, 15.49], [-0.0, 4.19, 16.73], [-2.12, 1.39, 18.0], [-4.34, 0.04, 19.06], [-4.34, 2.75, 19.05], [-2.29, 4.18, 20.16], [-8.65, 1.4, 6.96], [-6.48, 5.58, 8.11], [-6.48, 2.8, 8.1], [-4.32, 4.19, 9.21], [-6.5, 1.4, 10.6], [-8.67, 0.0, 11.76], [-8.67, 2.79, 11.76], [-6.5, 4.19, 13.01], [-8.67, 1.4, 14.26], [-6.53, 0.0, 15.49], [-6.52, 2.79, 15.49], [-4.34, 4.19, 16.58], [-6.56, 1.39, 18.0], [-0.01, 0.02, 19.29], [-0.01, 2.77, 19.28], [-6.4, 4.18, 20.16], [-1.45, 2.78, 33.36], [-2.89, 4.17, 32.49], [-2.89, 2.78, 30.8], [-4.34, 4.17, 29.94], [-1.45, 2.78, 28.24], [-2.89, 4.18, 27.38], [-2.9, 2.78, 25.67], [-4.34, 4.17, 24.8], [-4.34, 2.76, 23.05], [-2.87, 4.17, 22.32], [-7.23, 2.78, 33.36], [-0.0, 4.17, 32.49], [-0.01, 2.78, 30.8], [-1.45, 4.17, 29.94], [-7.23, 2.78, 28.24], [-0.0, 4.18, 27.38], [-0.0, 2.78, 25.68], [-1.45, 4.17, 24.83], [-1.43, 2.77, 23.09], [-0.0, 4.17, 22.45], [-4.34, 2.78, 33.36], [-5.78, 4.17, 32.49], [-5.78, 2.78, 30.8], [-7.23, 4.17, 29.94], [-4.34, 2.78, 28.24], [-5.78, 4.18, 27.38], [-5.78, 2.78, 25.67], [-7.22, 4.17, 24.83], [-7.24, 2.77, 23.09], [-5.8, 4.17, 22.32], [-1.45, 5.57, 33.36], [-2.89, 1.38, 32.49], [-2.89, 5.57, 30.8], [-4.34, 1.38, 29.94], [-1.45, 5.57, 28.24], [-2.89, 1.38, 27.38], [-2.9, 5.57, 25.67], [-4.34, 1.38, 24.82], [-4.34, 0.01, 23.05], [-2.89, 1.38, 22.42], [-7.23, 5.57, 33.36], [-0.0, 1.38, 32.49], [-0.01, 5.57, 30.8], [-1.45, 1.38, 29.94], [-7.23, 5.57, 28.24], [-0.0, 1.38, 27.38], [-0.0, 5.57, 25.68], [-1.45, 1.38, 24.84], [-1.43, 5.58, 23.09], [-0.0, 1.38, 22.46], [-4.34, 5.57, 33.36], [-5.78, 1.38, 32.49], [-5.78, 5.57, 30.8], [-7.23, 1.38, 29.94], [-4.34, 5.57, 28.24], [-5.78, 1.38, 27.38], [-5.78, 5.57, 25.67], [-7.22, 1.38, 24.84], [-7.24, 5.58, 23.09], [-5.79, 1.38, 22.42]], "relaxed_positions_A": [[-4.31, 1.4, 6.96], [-2.15, 5.58, 8.11], [-2.15, 2.8, 8.1], [-8.65, 4.19, 9.21], [-2.17, 1.4, 10.6], [-4.33, 0.0, 11.76], [-4.33, 2.79, 11.76], [-2.17, 4.19, 13.01], [-4.33, 1.4, 14.26], [-2.15, 0.01, 15.49], [-2.15, 2.78, 15.49], [-0.0, 4.19, 16.7], [-2.13, 1.39, 18.02], [-4.34, 0.03, 19.1], [-4.34, 2.76, 19.09], [-2.27, 4.18, 20.21], [-8.65, 1.4, 6.96], [-6.48, 5.58, 8.11], [-6.48, 2.8, 8.1], [-4.32, 4.19, 9.21], [-6.5, 1.4, 10.6], [-8.67, 0.0, 11.76], [-8.67, 2.79, 11.76], [-6.5, 4.19, 13.01], [-8.67, 1.4, 14.26], [-6.52, 0.01, 15.49], [-6.52, 2.78, 15.49], [-4.34, 4.19, 16.58], [-6.55, 1.39, 18.02], [-0.0, 0.01, 19.25], [-0.01, 2.78, 19.24], [-6.41, 4.18, 20.21], [-1.45, 2.78, 33.42], [-2.9, 4.18, 32.54], [-2.9, 2.78, 30.85], [-4.34, 4.18, 29.99], [-1.45, 2.78, 28.3], [-2.89, 4.18, 27.44], [-2.9, 2.78, 25.72], [-4.34, 4.18, 24.83], [-4.34, 2.76, 23.1], [-2.87, 4.18, 22.39], [-7.23, 2.78, 33.42], [-0.01, 4.18, 32.54], [-0.01, 2.78, 30.85], [-1.45, 4.18, 29.99], [-7.23, 2.78, 28.3], [-0.0, 4.18, 27.44], [-0.0, 2.78, 25.73], [-1.45, 4.18, 24.86], [-1.43, 2.77, 23.15], [-0.0, 4.18, 22.5], [-4.34, 2.78, 33.42], [-5.78, 4.18, 32.54], [-5.79, 2.78, 30.85], [-7.23, 4.18, 29.99], [-4.34, 2.78, 28.3], [-5.78, 4.18, 27.44], [-5.78, 2.78, 25.72], [-7.22, 4.18, 24.86], [-7.24, 2.77, 23.15], [-5.8, 4.18, 22.39], [-1.45, 5.57, 33.42], [-2.9, 1.38, 32.54], [-2.9, 5.57, 30.85], [-4.34, 1.38, 29.99], [-1.45, 5.57, 28.3], [-2.89, 1.38, 27.44], [-2.9, 5.57, 25.72], [-4.34, 1.38, 24.85], [-4.34, 0.01, 23.1], [-2.89, 1.38, 22.48], [-7.23, 5.57, 33.42], [-0.01, 1.38, 32.54], [-0.01, 5.57, 30.85], [-1.45, 1.38, 29.99], [-7.23, 5.57, 28.3], [-0.0, 1.38, 27.44], [-0.0, 5.57, 25.73], [-1.45, 1.38, 24.88], [-1.43, 5.59, 23.15], [-0.0, 1.38, 22.52], [-4.34, 5.57, 33.42], [-5.78, 1.38, 32.54], [-5.79, 5.57, 30.85], [-7.23, 1.38, 29.99], [-4.34, 5.57, 28.3], [-5.78, 1.38, 27.44], [-5.78, 5.57, 25.72], [-7.22, 1.38, 24.88], [-7.24, 5.59, 23.15], [-5.79, 1.38, 22.48]], "largest_force_eV_per_A": 0.023}, "run_times": ["structure search with the learned potential PET-MAD and D3 (92 atoms): 136 s on 16 vCPUs (Intel Xeon).", "r²SCAN+rVV10 relaxation of a slab in our DFT code, 3 runs (32 to 92 atoms): 59 to 377 s each on 16 vCPUs (AMD EPYC, Intel Xeon).", "r²SCAN+rVV10 single point of a slab in our DFT code, 3 runs (32 to 92 atoms): 35 to 298 s each on 16 vCPUs (AMD EPYC, Intel Xeon)."]}